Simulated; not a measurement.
{"formula": "Ca7SnN6", "space_group": "Ibam", "property": "Bader charges", "method": {"name": "r²SCAN, with Bader's analysis of the density", "program": "our DFT code", "known_error": "In our tests on over 100 crystals, our DFT code's and VASP's mean charges of an element differed by 0.01 e in the median, and by about 0.3 e at most, in perchlorates, where our DFT code's match a calculation with all the electrons."}, "notes": ["Sites are numbered by element in the order of the structure's list, and are given only where an element's atoms differ by 0.05 e or more.", "A Bader charge is not an oxidation state: in a salt it's usually smaller, and in an alloy it also counts how the atoms share the space.", "Our own script averages the atoms' charges, and gives any maximum of the density on a bond between two like atoms of a non-metal or metalloid to those atoms.", "The values leave out spin–orbit coupling.", "The remaining notes are on the crystal's structure and ground state.", "The gap in r²SCAN is typically 20 to 30% too narrow, by our tests."], "values": {"mean_charges_e": {"Ca": 1.41, "Sn": 1.69, "N": -1.93}, "charges_of_unlike_sites_e": {"Ca1": 1.46, "Ca2": 1.4, "Ca3": 1.41, "N1": -2.04, "N2": -1.88}, "mean_basin_volumes_Å3": {"Ca": 13.7, "Sn": 15.7, "N": 20.8}}, "structure": {"cell": {"a": 6.338, "b": 11.767, "c": 12.668}, "sites": [["Ca", "4a", 0, 0, 0.25], ["Ca", "8j", 0.215, 0.0479, 0], ["Ca", "16k", 0.1215, 0.2773, 0.1268], ["Sn", "4b", 0.5, 0, 0.25], ["N", "8j", 0.1215, 0.848, 0], ["N", "16k", 0.2023, 0.3858, 0.3232]], "relaxed_in": "r²SCAN", "starting_structure": "a calculated one from the Materials Project"}, "ground_state": {"method": "r²SCAN", "program": "our DFT code", "energy_above_hull_meV_per_atom": 32, "magnetic_order": "none"}, "run_times": {"this_property": ["Our DFT code, r²SCAN single point with Bader charges (28 atoms, 96 k-points): 18 s on 16 vCPUs (AMD EPYC)."]}}